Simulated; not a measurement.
{"formula": "K3Zn(NO3)Cl4", "space_group": "Pnma", "property": "spin–orbit splittings at the band edges", "method": {"name": "r²SCAN with spin–orbit coupling", "program": "dft", "known_error": "In our tests on 11 semiconductors with no atom heavier than tellurium, r²SCAN's split-off energies were typically 5% under the measured ones (in Carrier and Wei, arXiv:cond-mat/0403409), while its gaps are usually too narrow, and its spin splittings have had only one test against measurement (Sakano et al., arXiv:1205.3005)."}, "notes": ["The bands, and so the gap, were made self-consistent with spin–orbit coupling, with no atom moved.", "The crystal has an inversion, which with time reversal keeps every level twofold, so no band's spins are split.", "The remaining notes are on the crystal's structure and ground state.", "The gap in r²SCAN is typically 20 to 30% too narrow, by our tests."], "values": {"r²SCAN_gap_without_the_coupling_eV": 3.99, "r²SCAN_gap_with_the_coupling_eV": 3.99, "valence_top_at": "Γ", "conduction_bottom_at": "Γ", "valence_spin_splitting_meV": 0, "valence_spin_splitting_coefficient_α_eV_Å": 0, "conduction_spin_splitting_meV": 0, "conduction_spin_splitting_coefficient_α_eV_Å": 0}, "structure": {"cell": {"a": 9.248, "b": 9.672, "c": 12.004}, "sites": [["K", "4c", 0.0768, 0.25, 0.0393], ["K", "8d", 0.1252, 0.5057, 0.317], ["Zn", "4c", 0.178, 0.25, 0.5913], ["N", "4c", 0.342, 0.25, 0.2696], ["Cl", "4c", 0.124, 0.25, 0.7767], ["Cl", "4c", 0.4652, 0.25, 0.0022], ["Cl", "8d", 0.193, 0.5588, 0.0501], ["O", "4c", 0.2117, 0.25, 0.2401], ["O", "8d", 0.0947, 0.6376, 0.786]], "relaxed_in": "r²SCAN", "starting_structure": "a measured one from the Crystallography Open Database"}, "ground_state": {"method": "r²SCAN", "program": "dft", "energy_above_hull_meV_per_atom": 0, "magnetic_order": "none"}, "notes_on_the_results": {"notes": ["Without the coupling, neither edge is a threefold level that lies clear of the other bands, so no split-off energy is given."]}, "run_times": {"this_property": ["r²SCAN+SOC single point with band energies (48 atoms, 8 k-points, with a search for the band edges over many further k-points): 54 s on 16 vCPUs (AMD EPYC)."]}}